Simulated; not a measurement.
{"formula": "Cu6TiVSe8", "space_group": "P-4m2", "property": "optical response and colour of a metal", "method": {"name": "r²SCAN", "program": "dft", "known_error": "In our tests on 21 metals, its reflectance near 633 nm missed the measured one by 4 percentage points in the median, but by 19 to 28 in copper, TiN and AuAl₂, and in an earlier test by 38 in VN."}, "notes": ["The spectrum is that of independent particles, without local fields or spin–orbit coupling. The free electrons' damping isn't calculated, but taken as 0.1 eV. The transitions between bands are smeared by 0.1 eV, and their lifetimes, which would smooth peaks and dips, are left out.", "A reflectance is a flat surface's at normal incidence, and the colour is that of its mirror reflection in daylight. They and ε are means over polarisations. The film is free-standing and has that mean ε, and the sunlight is AM1.5G. The sphere is far smaller than the wavelength, and a value for a range is a mean over photon energy. The dip is the lowest clear local minimum from 390 to 750 nm, and its place is only rough.", "r²SCAN puts the filled d bands of Cu too high, so any transitions from them begin too low, in a true metal by some tenths of an eV.", "The lowest plasmon is taken as the first energy at which ε₁ rises through zero with an ε₂ under 2, or under 5 if that zero is sharp. The strongest peak of energy loss can lie far higher. Over 8 eV ε₁ often grazes zero, so the plasmon can be many eV wide, and another zero could have counted. Its energy hasn't been tested against measurement."], "structure": {"cell": {"a": 7.947, "c": 5.616}, "sites": [["Cu", "1a", 0, 0, 0], ["Cu", "1b", 0.5, 0.5, 0], ["Cu", "4i", 0.2489, 0.2489, 0.5], ["Ti", "1c", 0.5, 0.5, 0.5], ["V", "1d", 0, 0, 0.5], ["Se", "4j", 0.2399, 0, 0.2598], ["Se", "4k", 0.2522, 0.5, 0.2527]], "relaxed_in": "r²SCAN", "starting_structure": "a guess, made by putting other elements into another crystal's structure, and relaxing or resizing it with learned potentials"}, "values": {"unscreened_plasma_energy_of_free_electrons_eV": 1.68, "polarisation_of_plasmon_and_onset": "none, as they are those of the mean ε", "lowest_plasmon_eV": 17.11, "interband_onset_eV": null, "reflectance_percent": {"450 nm": 32, "550 nm": 27, "633 nm": 30, "650 nm": 29}, "permittivity_at_633_nm": {"ε1": 10, "ε2": 4.9}, "dip_in_reflectance": {"wavelength_nm": 520, "reflectance_percent": 25}, "interband_ε2": {"0.5 eV": 2.0, "0.75 eV": 0.43, "1 eV": 0.72, "1.25 eV": 1.7, "1.5 eV": 1.9, "2 eV": 5.5, "3 eV": 10, "5 eV": 4.4}, "colour_CIELAB": {"L*": 60, "a*": 8, "b*": -5, "C*": 9}, "sunlight_absorbed_by_an_opaque_piece_percent": 73, "daylight_through_a_10_nm_film_percent": 55, "width_of_hyperbolic_range_eV": 0.0, "absorption_of_a_small_sphere_in_water_um2_per_um3": {"400 to 700 nm": 8.8, "700 to 1350 nm": 2.1}, "mean_interband_ε2_from_800_to_2500_nm": 1.2}, "ground_state": {"method": "r²SCAN", "program": "dft", "energy_above_hull_meV_per_atom": 0, "magnetic_order": "none"}, "notes_on_the_results": {"notes": ["The mean ε₁ first rises through zero at 0.65 eV, but with an ε₂ of 2.3 that is too damped to count as a plasmon. With such a loss a zero counts only if its width is under a fifth of its energy, and this one's width is 0.19 eV, which depends on the assumed damping. The lowest zero that is sharp, or has little loss, is the plasmon at 17.11 eV.", "Up to 8 eV, the mean ε₂ of the transitions between bands has local peaks of 6.6 at 2.1 eV, 10 at 3.0 eV and 6.1 at 5.8 eV. It is already over 1 at 0.3 eV, the lowest energy that is looked at, so no onset is given. But it falls under 1 higher up. Counting only energies below 5 eV, it stays there longest from 0.68 eV, and that stretch ends at 1.04 eV. A clear window, in which it stays under 1 just above the plasmon, is looked for only where the plasmon lies under 5 eV.", "Between 0.5 and 5 eV, a small sphere of it in water absorbs with its most prominent peak at 0.55 eV, where its cross-section for each volume is 16 μm² per μm³ and ε is −2.8 + 3.4i for the polarisation that absorbs most. By 5 eV that cross-section has risen further, to 29. The sphere's plasmon needs ε₁ near −3.5 and a small ε₂.", "The remaining notes are on the crystal's structure and ground state.", "The ground state's Fermi level lies about 0.3 eV below a gap of about 1.0 eV, with 1 hole between them for every 16 atoms."]}, "run_times": {"this_property": ["r²SCAN single point with independent-particle optics (16 atoms, 160 k-points, 80-point k-mesh for the optics, 244 bands, k·p interpolation between the k-points): 2.8 min on 4 vCPUs (AMD EPYC)."]}}